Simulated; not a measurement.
{"formula": "C22H28Br2N4O2PdS2", "space_group": "P-1", "property": "effective masses", "method": {"name": "r²SCAN+rVV10 without spin–orbit coupling or phonons, as the bare bands' conductivity masses, averaged over each edge's carriers at 300 K", "program": "The DFT code and BoltzTraP2 26.3.1"}, "notes": ["A carrier's mass is the harmonic mean over directions.", "The distance to the next band is the least at one k-point, among the states within 0.1 eV of the edge.", "A density-of-states mass gives the effective density of states at 300 K, and can lie under the conductivity mass where a band isn't parabolic.", "Values are capped at 50 mₑ. A heavier mass is only rough, and the interpolation's noise can make it far too light.", "Coordinates of k are in the reciprocal axes of the conventional cell.", "The remaining notes are on the crystal's structure and ground state.", "In a crystal of molecules, the gap in r²SCAN+rVV10 was typically 35 to 45% narrower than by G₀W₀ in our tests."], "structure": {"cell": {"a": 8.309, "b": 8.757, "c": 9.754, "alpha": 104.85, "beta": 111.67, "gamma": 97.53}, "sites": [["N", "2i", 0.0813, 0.2746, 0.6711], ["N", "2i", 0.1278, 0.9586, 0.3781], ["H", "2i", 0.0035, 0.2611, 0.557], ["H", "2i", 0.1517, 0.0512, 0.337], ["H", "2i", 0.1396, 0.5713, 0.6346], ["H", "2i", 0.1562, 0.5569, 0.14], ["H", "2i", 0.2131, 0.4832, 0.868], ["H", "2i", 0.2638, 0.4465, 0.5673], ["H", "2i", 0.2477, 0.759, 0.0272], ["H", "2i", 0.3543, 0.3718, 0.8139], ["H", "2i", 0.3423, 0.577, 0.4108], ["H", "2i", 0.3805, 0.208, 0.4304], ["H", "2i", 0.4177, 0.7386, 0.8719], ["H", "2i", 0.4422, 0.7374, 0.7004], ["H", "2i", 0.4658, 0.0276, 0.8157], ["H", "2i", 0.4564, 0.3862, 0.1928], ["Pd", "1a", 0, 0, 0], ["C", "2i", 0.0247, 0.1619, 0.7225], ["C", "2i", 0.2338, 0.4148, 0.7675], ["C", "2i", 0.2376, 0.9693, 0.5289], ["C", "2i", 0.2568, 0.522, 0.6726], ["C", "2i", 0.2786, 0.6532, 0.2087], ["C", "2i", 0.3312, 0.7653, 0.145], ["C", "2i", 0.3838, 0.6641, 0.3613], ["C", "2i", 0.4034, 0.1032, 0.6139], ["C", "2i", 0.425, 0.6605, 0.7682], ["C", "2i", 0.4585, 0.2141, 0.5495], ["C", "2i", 0.4898, 0.8857, 0.2326], ["O", "2i", 0.1999, 0.8717, 0.5897], ["S", "2i", 0.1414, 0.1733, 0.9112], ["Br", "2i", 0.063, 0.2472, 0.2206]], "relaxed_in": "r²SCAN+rVV10", "starting_structure": "a measured one from the Crystallography Open Database"}, "values": {"electron_mass_mₑ": "over 50", "electron_masses_by_direction_mₑ": {"at 15° from the normal to the ab plane": "over 50", "at 21° from [110]": "over 50", "at 20° from [1−10]": "over 50"}, "electron_density_of_states_mass_mₑ": 17, "effective_density_of_conduction_states_at_300_K_per_cm3": 1.7e+21, "conduction_bottom_at": "zone-boundary point k = (0.5, 0, 0)", "distance_to_the_next_conduction_band_eV": 0.39, "hole_mass_mₑ": 8.1, "hole_masses_by_direction_mₑ": {"at 2° from c": 2.9, "at 23° from the normal to the bc plane": "over 50", "at 13° from [1−10]": "over 50"}, "hole_density_of_states_mass_mₑ": 9.5, "effective_density_of_valence_states_at_300_K_per_cm3": 7.4e+20, "valence_top_at": "zone-boundary point k = (0, 0.5, −0.5)", "distance_to_the_next_valence_band_eV": 0.05}, "ground_state": {"method": "r²SCAN+rVV10", "program": "dft", "energy_above_hull_meV_per_atom": 165, "magnetic_order": "none"}, "notes_on_the_results": {"notes": ["The conduction band comes within 0.02 eV of its bottom at the zone-boundary point k = (0, 0.5, −0.5) too.", "Electrons, whose edge lies at the zone-boundary point k = (0.5, 0, 0): 60 mₑ at 15° from the normal to the ab plane, 91 at 21° from [110] and 160 at 20° from [1−10], with a harmonic mean of 88. Their band comes within 0.02 eV of that edge at the zone-boundary point k = (0, 0.5, −0.5), where the gap counts as direct. Their density-of-states mass, with all bands and valleys, is 16.8 mₑ. At the edge's own wavevector, the next band lies 0.50 eV higher. Among the states within 0.1 eV of the edge, that vertical distance falls to about 0.39 eV.", "Holes, whose edge lies at the zone-boundary point k = (0, 0.5, −0.5): 2.89 mₑ at 2° from c, 53 at 23° from the normal to the bc plane and 160 at 13° from [1−10], with a harmonic mean of 8.08. Their density-of-states mass, with all bands and valleys, is 9.54 mₑ. At the edge's own wavevector, the next band lies 0.16 eV lower. Among the states within 0.1 eV of the edge, that vertical distance falls to about 0.05 eV.", "The remaining notes are on the crystal's structure and ground state.", "Its volume ends 7% smaller than in the measured structure from which it began. The calculation leaves out thermal and zero-point expansion."], "on_the_method": {"known_error": "We have no test on crystals of molecules or on bands as narrow as its electrons' and holes', whose masses depend strongly on the functional, and whose real carriers often hop as small polarons."}}, "run_times": {"this_property": ["r²SCAN+rVV10 single point with band energies, 4 runs (61 atoms, 18 k-points): from 25 s (bands at 50 k-points) to 93 s (bands at 320 k-points) on 16 vCPUs, summing to 3.7 min.", "BoltzTraP2, band interpolation and Boltzmann transport (61 atoms, 6 bands, 312 irreducible k-points): 2 s on 4 vCPUs (AMD EPYC).", "Together these used 59 vCPU-minutes."]}}